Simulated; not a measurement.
{"formula": "MgSeO4", "space_group": "Pnma", "property": "quasiparticle band gap", "method": {"name": "G₀W₀ from r²SCAN, without phonons or spin–orbit coupling, but for the values that name the coupling", "program": "dft", "known_error": "In our tests on 11 crystals to which it gave over 7 eV, G₀W₀ from r²SCAN missed the measured band gap by 0.45 eV on average and by up to 0.9, and was too wide in all five oxides and too narrow in three of four fluorides."}, "notes": ["For the gap with spin–orbit coupling, each band edge is moved as the coupling moves it in r²SCAN.", "Excitons absorb light below this gap: by some tens of meV in a covalent semiconductor, by up to several tenths of an eV in an oxide, and by 1 to 4 eV where molecular ions or separate groups, such as NO₂⁻ or VO₄³⁻, hold them.", "The DFT code gives the quasiparticle levels, and our own scripts extrapolate them in plane waves and k-points and interpolate them onto a denser mesh of k-points.", "Coordinates of k are in the reciprocal axes of the conventional cell."], "structure": {"cell": {"a": 9.035, "b": 6.712, "c": 4.918}, "sites": [["Mg", "4a", 0, 0, 0], ["Se", "4c", 0.1808, 0.25, 0.4756], ["O", "4c", 0.1219, 0.25, 0.7941], ["O", "4c", 0.3644, 0.25, 0.4444], ["O", "8d", 0.1247, 0.0467, 0.3281]], "relaxed_in": "r²SCAN", "starting_structure": "a calculated one from the Materials Project"}, "values": {"band_gap_eV": 7.15, "gap_type": "indirect", "valence_top_at": "zone-boundary point k = (0, 0.5, 0)", "conduction_bottom_at": "Γ", "least_direct_gap_eV": 7.26, "least_direct_gap_at": "Γ", "numerical_error_eV": 0.06, "quasiparticle_weight_at_valence_top": 0.79, "quasiparticle_weight_at_conduction_bottom": 0.84, "gap_between_the_same_states_in_r²SCAN_eV": 4.32, "gap_between_the_same_states_with_bare_exchange_eV": 14.9, "band_gap_with_spin_orbit_eV": 7.16, "least_direct_gap_with_spin_orbit_eV": 7.26}, "ground_state": {"method": "r²SCAN", "program": "dft", "energy_above_hull_meV_per_atom": 0, "band_gap_eV": 4.31, "magnetic_order": "none"}, "notes_on_the_results": {"notes": ["On 24 k-points, with the screening and the empty bands cut off at 100 eV, G₀W₀'s gap is an unconverged 6.94 eV. Extrapolating the mesh, from 12 and 24 points, changes that by 0.00 eV. Extrapolating the basis, by runs with harder PAW files and cutoffs of up to 260 eV on a coarser mesh, and by a remainder that is fitted to higher cutoffs in small cells, changes it by +0.21 eV. An edge lies between the mesh's points, where the correction is interpolated. The numerical error is about ±0.06 eV, mostly from the basis.", "Spin–orbit coupling changes r²SCAN's gap by under 0.02 eV."]}, "run_times": {"this_property": ["G₀W₀@r²SCAN quasiparticle energies with their ground state, 4 runs (24 atoms): from 18 s (2 k-points, 777 bands, 100 eV screening cutoff) to 66 s (2 k-points, 1,535 bands, 165 eV screening cutoff) on 4 vCPUs (AMD EPYC), summing to 2.6 min.", "G₀W₀@r²SCAN quasiparticle energies with their ground state, 2 runs (24 atoms): 30 s (24 k-points, 777 bands, 100 eV screening cutoff) and 49 s (2 k-points, 2,939 bands, 260 eV screening cutoff) on 16 vCPUs (AMD EPYC).", "r²SCAN single point with band energies, 2 runs (24 atoms, 36 k-points): 10 s (bands at 1 k-point) and 14 s (bands at 10 k-points) on 4 vCPUs (AMD EPYC).", "r²SCAN+SOC single point with band energies (24 atoms, 36 k-points, with a search for the band edges over many further k-points): 17 s on 16 vCPUs (AMD EPYC).", "Together these used 38 vCPU-minutes."]}}